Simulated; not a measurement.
{"formula": "Cs2Pu2O7", "space_group": "C2/m", "property": "magnetic ordering temperature, exchange couplings and magnons", "method": {"name": "r²SCAN+U (U = 1 eV on Pu) fit to collinear orders' energies, with a classical Monte Carlo", "program": "The DFT code and UppASD 6.0.2", "known_error": "Our tests had too few crystals with such spins to give its error."}, "notes": ["The couplings are from the energies of collinear orders, with the relaxed crystal held. 16 runs were made, in cells of up to 22 atoms. The k-meshes have 24 to 48 points. The order's distortion, which is averaged out of the structure, is left out of these runs too. It lowers the calculated order, so the model can understate that order's stability and its ordering temperature.", "The Curie–Weiss temperature is much rougher than an ordering temperature, and can have the wrong sign where couplings compete.", "With the same couplings, quantum spins S would have mean-field and Curie–Weiss temperatures (S + 1)/S times as large as these classical ones.", "With a U the couplings and magnons may still be too strong. Classical spins order too low, which can hide that in the temperature.", "The remaining notes are on the crystal's structure and ground state.", "With spin–orbit coupling a gap in r²SCAN+U is usually too narrow, so it needn't be nearer the real one than the gap without.", "r²SCAN+U can choose the wrong magnetic order, or give one to a crystal that really has none."], "caution": "Some of these results are doubtful; see the notes after them.", "structure": {"cell": {"a": 14.324, "b": 4.4, "c": 7.353, "beta": 114.25}, "sites": [["Cs", "4i", 0.4057, 0, 0.6135], ["Pu", "4i", 0.1505, 0, 0.992], ["O", "2a", 0, 0, 0], ["O", "4i", 0.0926, 0, 0.7221], ["O", "4i", 0.2059, 0, 0.2615], ["O", "4i", 0.3127, 0, 0.0033]], "relaxed_in": "r²SCAN+U (U = 1 eV on Pu)", "starting_structure": "a guess, made by putting other elements into another crystal's structure, and relaxing or resizing it with learned potentials"}, "values": {"neel_temperature_K": null}, "ground_state": {"method": "r²SCAN+U", "program": "dft", "energy_above_hull_meV_per_atom": 0, "magnetic_order": "antiferromagnetic"}, "notes_on_the_results": {"notes": ["Because of the f moments of Pu, none of the figures below is given as a value.", "They are fitted to E = −Σ J e·e over pairs of unit vectors, so a positive J favours parallel spins. There are 7 couplings, out to 7.4 Å, which take in those of longer bonds. Of the couplings, 2 are too small to tell from none, and taken as none. The fit has no separate term for one bond within that reach, at 7.17 Å, so its coupling is either missing or taken in by others. The fit misses the energies by 0.02 meV per spin, where those energies span 19 meV per spin. The spins are Pu 2.0 μB, by the orders' net moments. Spin–orbit coupling is left out, and the functional describes the f moments of Pu badly, so what follows may be far from the truth.", "The chief couplings in meV, each with the first atom's number of such neighbours and how their spins lie: Pu–Pu +8.3 (2 at 3.56 Å, parallel), −2.5 (1 at 4.36 Å, opposed), +1.4 (2 at 4.40 Å, parallel), −0.03 (2 at 6.20 Å, opposed), −0.06 (1 at 6.73 Å, opposed).", "All of one atom's couplings add up to: Pu +22.1 meV. In such a sum each counts as positive where it favours this order. In the model, parallel spins lie 2.6 meV per spin above this order, with the structure held.", "In the model this order is stable against every small turn, so no spiral, canting or other order lies lower.", "In a classical Monte Carlo (UppASD) it orders at 32 K, against 85 K in mean field. In one direction its order has next to no stiffness, since its layers or chains are hardly coupled or since couplings cancel, and a lone layer or chain of such spins never quite orders. So the Monte Carlo's figure is only an estimate: the temperature at which the order spreads across the finite sample that was simulated, or across one of its layers. Whether and where the real crystal orders would depend on its anisotropy and on quantum fluctuations, which are left out. The Curie–Weiss temperature is +65 K for these classical spins.", "Magnons, by UppASD's linear spin-wave theory without anisotropy: their band is 36 meV wide, and long waves travel at 2.9 km/s in the fastest direction and 0.41 in the slowest.", "The remaining notes are on the crystal's structure and ground state.", "The ground state's moments on plutonium are the spins alone, without the orbital moments that spin–orbit coupling brings. The real moments on plutonium, and their order, may be quite different, or they may vanish.", "An order of the f orbitals strains the crystal by up to 0.4% and shifts atoms by up to 0.03 Å, which is averaged out in the structure that is given."]}, "run_times": {"this_property": ["r²SCAN+U single point, 5 runs (spin-polarised): from 50 s (11 atoms, 48 k-points) to 1.7 min (22 atoms, 24 k-points) on 4 vCPUs, summing to 6.7 min.", "r²SCAN+U single point, 11 runs (22 atoms, spin-polarised): from 25 s to 77 s (both of those: 36 k-points) on 16 vCPUs, summing to 7.5 min.", "UppASD, classical Heisenberg Monte Carlo temperature scan with the model's ground state and spin waves (4 spins and 16 couplings per cell, supercells of some thousands of spins): 19 s on 16 vCPUs (Intel Xeon).", "Together these used 2.5 vCPU-hours."]}}